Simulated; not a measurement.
{"formula": "CsBrCl", "space_group": "I4/mmm", "property": "band gap", "method": {"name": "HSE06, without phonons or spin–orbit coupling, but for the values that name the coupling", "program": "dft", "known_error": "In our tests on 150 semiconductors to which it gave 1 to 4 eV, HSE06 missed the measured gap by 0.3 eV on average, and was up to about 1 eV too narrow in ionic ones."}, "notes": ["Coordinates of k are in the reciprocal axes of the conventional cell."], "structure": {"cell": {"a": 4.718, "c": 21.381}, "sites": [["Cs", "4e", 0, 0, 0.1513], ["Br", "4e", 0, 0, 0.4427], ["Cl", "4e", 0, 0, 0.3108]], "relaxed_in": "r²SCAN+rVV10", "starting_structure": "a calculated one, made by putting other elements into a structure from the Materials Project or the Crystallography Open Database and relaxing it with the learned potential PET-OMat"}, "values": {"band_gap_eV": 3.3, "gap_type": "direct", "valence_top_at": "zone-boundary point k = (0, 0, 1)", "conduction_bottom_at": "zone-boundary point k = (0, 0, 1)", "least_direct_gap_eV": 3.3, "band_gap_with_spin_orbit_eV": 3.29}, "ground_state": {"method": "r²SCAN+rVV10", "program": "dft", "energy_above_hull_meV_per_atom": 25, "band_gap_eV": 2.65, "magnetic_order": "none"}, "notes_on_the_results": {"notes": ["The gap with spin–orbit coupling is HSE06's, less the 0.01 eV that the coupling takes from the gap in r²SCAN on this structure."]}, "run_times": {"this_property": ["HSE06 single point with band energies (6 atoms, 75 k-points, bands at 4 k-points): 8 s on 16 vCPUs (AMD EPYC).", "r²SCAN single point, 2 runs (6 atoms): 5 s (75 k-points) and 7 s (243 k-points) on 4 vCPUs (AMD EPYC).", "r²SCAN single point with band energies, 3 runs (6 atoms, 75 k-points): from 3 s (bands at 11 k-points) to 5 s (bands at 50 k-points) on 4 vCPUs (AMD EPYC), summing to 12 s.", "r²SCAN+SOC single point with band energies (6 atoms, 75 k-points, with a search for the band edges over many further k-points): 4 s on 16 vCPUs (AMD EPYC).", "Together these used 4.8 vCPU-minutes.", "Of these, the runs added for a study of the band edges with spin–orbit coupling (methods run: r²SCAN, r²SCAN+SOC) used 2.7 vCPU-minutes.", "A calculation may also rest on runs that weren't added for it."]}}